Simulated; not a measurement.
{"formula": "CaNiOTe", "space_group": "P2_1/m", "property": "effective masses", "method": {"name": "r²SCAN without spin–orbit coupling or phonons, as the bare bands' conductivity masses, averaged over each edge's carriers at 300 K", "program": "The DFT code and BoltzTraP2 26.3.1", "known_error": "We have no test on magnets, whose masses depend strongly on the functional."}, "notes": ["A carrier's mass is the harmonic mean over directions.", "The distance to the next band is the least at one k-point, among the states within 0.1 eV of the edge.", "Spin–orbit coupling on its heavy atoms can change the masses markedly.", "The moments are held in their order, which a real crystal may have lost at 300 K. Another order, even of nearly the same energy, can halve or double a heavy mass.", "Values are capped at 50 mₑ. A heavier mass is only rough, and the interpolation's noise can make it far too light.", "The remaining notes are on the crystal's structure and ground state.", "r²SCAN can choose the wrong magnetic order, or give one to a crystal that really has none."], "caution": "Some of these results are doubtful; see the notes after them.", "structure": {"cell": {"a": 4.052, "b": 4.509, "c": 8.083, "beta": 90}, "sites": [["Ca", "2e", 0.2486, 0.25, 0.4464], ["Ni", "2e", 0.7269, 0.25, 0.8254], ["O", "2e", 0.7485, 0.25, 0.5838], ["Te", "2e", 0.7444, 0.25, 0.1407]], "relaxed_in": "r²SCAN", "starting_structure": "a calculated one from the Open Quantum Materials Database"}, "values": {"electron_mass_mₑ": 1.2, "electron_masses_by_direction_mₑ": {"along a": 0.76, "along b": 0.91, "along c": "over 50"}, "electron_density_of_states_mass_mₑ": 3.9, "effective_density_of_conduction_states_at_300_K_per_cm3": 1.9e+20, "distance_to_the_next_conduction_band_of_its_spin_eV": 0.0, "hole_mass_mₑ": 0.74, "hole_masses_by_direction_mₑ": {"at 2° from the normal to the bc plane": 0.34, "along b": 1.2, "at 2° from c": 4.3}, "hole_density_of_states_mass_mₑ": 1.1, "effective_density_of_valence_states_at_300_K_per_cm3": 3e+19, "distance_to_the_next_valence_band_of_its_spin_eV": 0.39}, "ground_state": {"method": "r²SCAN", "program": "dft", "energy_above_hull_meV_per_atom": 198, "magnetic_order": "antiferromagnetic"}, "notes_on_the_results": {"notes": ["Electrons: 0.76 mₑ along a, 0.91 along b and 56 along c, with a harmonic mean of 1.24. Their density-of-states mass, with all bands and valleys, is 3.88 mₑ. At the edge's own wavevector, the next band of its spin lies 0.20 eV higher. Among the states within 0.1 eV of the edge, that vertical distance falls to zero.", "The gap of these bands, 0.38 eV, is well under HSE06's, 1.34, but HSE06 can overstate the gaps of such compounds, so either may be the nearer.", "The real crystal may be a metal, without these band edges.", "The magnetic cell is twice as large as the crystal's primitive cell. That folds the bands, so the next band can be the same one, brought from another wavevector.", "The remaining notes are on the crystal's structure and ground state.", "The crystal's relaxation began in space group P4/nmm with 8 atoms in the primitive cell, and didn't keep that symmetry.", "Without a U, the gap in r²SCAN of a compound with moments on an open d shell can be several times too narrow."]}, "run_times": {"this_property": ["r²SCAN single point with band energies, 7 runs (16 atoms, 140 k-points, spin-polarised): from 19 s (bands at 1 k-point) to 51 s (bands at 320 k-points) on 16 vCPUs (AMD EPYC), summing to 4.4 min.", "BoltzTraP2, band interpolation and Boltzmann transport (16 atoms, 8 bands, 808 irreducible k-points): 28 s on 4 vCPUs (AMD EPYC).", "Together these used 73 vCPU-minutes."]}}